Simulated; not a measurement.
{"subject": "Diffusion of Cu along the Σ5 (310)[001] symmetric tilt boundary of Mo (bcc)", "series": ["Solutes and the host's own atoms diffusing along the Σ5 (310)[001] symmetric tilt boundary of Mo (bcc), in which the moving element changes", "Diffusion of Cu along grain boundaries of Mo (bcc), in which the boundary changes", "Diffusion of Cu along the Σ5 (310)[001] symmetric tilt boundary of metals, in which the host changes"], "method": "Plane-wave PAW r²SCAN in our DFT code, at a cutoff of 450 eV, with no spin–orbit coupling, zero-point energy, tunnelling or entropy. The periodic cell has 130 sites and one defect, 9.3 Å from its images. Its size is fixed, as are the atoms at its second boundary, 13.2 Å away. The perfect crystal's cell has 128 sites, and meshes that are about as dense. A learned potential proposed the defect's forms and the hops between them, some of several atoms at once, within about 4.5 Å of the boundary. An optimiser of ours then relaxed on r²SCAN's forces the forms that might be lowest, and the forms and saddles of the lowest routes, aiming at 0.03 eV/Å, on 5 k-points and with a Gaussian smearing of 0.25 eV. Those runs had no spin. Hops in which atoms pass from site to site in a ring round the cell were left out. Each relaxed hop was traced from end to end, in steps that move no atom by more than about 1 Å, so a short one may have no points but its ends and its top. No frequencies were calculated. Each energy is a single point on 26 k-points, with a search for lower electronic states, extrapolated from a smearing of 0.15 eV. There the program solves a few k-points and interpolates to the rest, and the search's trials take a coarser mesh. The other methods are such single points on r²SCAN's deciding structures, on 26 k-points, scaled to their own volume of Mo: PBEsol (360 eV, lengths × 0.9932) and RPBE (360 eV, lengths × 1.008). Lengths, charges and moments are r²SCAN's. A route is a chain of hops that carries Cu on without end, at least partly along the named direction, and its migration barrier is its highest point over that defect's lowest form. A guest and its vacancy or extra atom travel together, within about half the cell's width, so routes on which they part are left out. Each activation energy counts from the lowest state in its own cell, so where the boundary binds the mover it can have a higher one than the crystal and still carry more. An activation energy adds the cost of forming that defect from the lowest state of Cu in the same cell, with the host's atoms taken from or given to the perfect crystal.", "known_errors": "In random cases without a gap, a second search, twice as hard and on another potential, changed the easiest direction's value by 0.03 eV on average (2% of the mean value), and by over 0.1 eV in 4 of 32, and the other direction's by 0.02 eV on average (1% of the mean value), and by over 0.1 eV in 3 of 32. In tests, mostly of metals' grain boundaries, a new search in a cell of about twice the area changed the easiest direction's value by 0.15 eV on average (8% of the mean value), and by over 0.1 eV in 7 of 12, and the other direction's by 0.13 eV on average (6% of the mean value), and by over 0.1 eV in 3 of 11. One ordered boundary or interface at 0 K isn't a real one, which is more disordered and has many routes.", "lab_check": "This sort missed its lab check, of activation energies in metals. Differences between guests in one metal were off by 0.41 eV, or 148% of their measured size. Differences between metals' self-diffusion were off by 0.50 eV, or 54% of their measured size. Most guests' measurements are of the triple product, which includes segregation, and were compared with the route's top over the guest in the perfect crystal. The median of three of our higher-energy boundaries stood for a polycrystal. Each was taken in its easiest direction, though a real polycrystal needs the harder ones too.", "clean_boundary": {"method": "r²SCAN", "crystal": "bcc", "sigma": 5, "disorientation_deg": 36.87, "energy_J_m2": 1.835, "excess_volume_A": 0.24, "work_of_separation_J_m2": 4.91, "roomiest_hole_radius_A": 2.19, "roomiest_hole_radius_in_the_bulk_A": 1.76, "repeat_in_coincidence_cells": 1, "found_by": "A search of 1,734 trials on interatomic potentials, ranked by the learned PET-MAD, varied the grains' slide, the boundary's number of atoms and its repeat, at the crystal's composition. r²SCAN relaxed the lowest candidates, and this is the lowest of those that ended soundly, or the simplest that ties with it."}, "doubts": ["Some of these results are doubtful; see the notes after them."], "in_the_perfect_crystal": [{"defect": "Cu on a site", "searched": {"PET-MAD": {"starts": 5, "forms": 1}, "r²SCAN": {"forms": 1}}, "forms": [{"form": "A", "Cu": {"neighbours_A": {"Mo": [2.74, 2.74, 2.75, 2.75, 2.75, 2.75, 2.75, 2.75, 3.1, 3.1, 3.1, 3.1, 3.1, 3.1]}, "next_atom_beyond_those_A": 4.45, "Voronoi_volume_A3": 15.7, "from_the_nearest_Mo_site_A": 0.0, "Bader_charge_e": -0.36}, "over_the_lowest_form_eV": {"r²SCAN": 0.0}}], "lowest_form_over_the_lowest_state_of_Cu_here_eV": {"r²SCAN": 0.0, "PBEsol": 0.0, "RPBE": 0.0}}, {"defect": "Cu in place of Mo, with one Mo vacancy", "searched": {"PET-MAD": {"starts": 25, "forms": 7, "paths": 16}, "r²SCAN": {"forms": 2, "paths": 2, "further_tops_looked_at": 1}}, "forms": [{"form": "A", "Cu": {"neighbours_A": {"Mo": [2.71, 2.71, 2.71, 2.76, 2.76, 2.76, 2.85, 3.02, 3.02, 3.02, 3.17, 3.17, 3.17]}, "next_atom_beyond_those_A": 4.34, "Voronoi_volume_A3": 17.2, "from_the_nearest_Mo_site_A": 0.11, "Bader_charge_e": -0.36}, "emptiest_Mo_site_before_it_was_emptied": {"neighbours_A": {"Mo": [2.73, 2.73, 2.73, 2.73, 2.73, 2.73, 2.73, 2.73, 3.15, 3.15, 3.15, 3.15, 3.15, 3.15]}, "next_atom_beyond_those_A": 4.46, "Voronoi_volume_A3": 15.6}, "nearest_atom_to_that_site_now_A": 2.61, "Cu_to_that_A": 2.61, "over_the_lowest_form_eV": {"r²SCAN": 0.0}}, {"form": "B", "Cu": {"neighbours_A": {"Mo": [2.73, 2.73, 2.73, 2.73, 2.74, 2.74, 2.74, 2.75, 3.09, 3.09, 3.09, 3.09, 3.11]}, "next_atom_beyond_those_A": 4.43, "Voronoi_volume_A3": 15.9, "from_the_nearest_Mo_site_A": 0.0, "Bader_charge_e": -0.45}, "emptiest_Mo_site_before_it_was_emptied": {"neighbours_A": {"Mo": [2.73, 2.73, 2.73, 2.73, 2.73, 2.73, 2.73, 2.73, 3.15, 3.15, 3.15, 3.15, 3.15, 3.15]}, "next_atom_beyond_those_A": 4.46, "Voronoi_volume_A3": 15.6}, "nearest_atom_to_that_site_now_A": 2.71, "Cu_to_that_A": 3.15, "over_the_lowest_form_eV": {"r²SCAN": 0.34}}], "lowest_form_over_the_lowest_state_of_Cu_here_eV": {"r²SCAN": 2.88, "PBEsol": 2.83, "RPBE": 2.59}, "main_hops": [{"hop": 1, "between_forms": ["A", "A"], "atoms_that_move_A": [["Cu", 2.5]], "Cu_at_the_top": {"neighbours_A": {"Mo": [2.63, 2.63, 2.63, 2.63, 2.63, 2.63]}, "next_atom_beyond_those_A": 3.38, "Voronoi_volume_A3": 19.0, "Bader_charge_e": -0.28}, "top_over_its_two_ends_eV": {"r²SCAN": [0.58, 0.58]}, "top_over_the_lowest_form_eV": {"r²SCAN": 0.58}}, {"hop": 2, "between_forms": ["A", "B"], "atoms_that_move_A": [["Mo", 2.65]], "Mo_at_the_top": {"neighbours_A": {"Mo": [2.6, 2.61, 2.71, 2.71, 2.71], "Cu": [2.65]}, "next_atom_beyond_those_A": 3.18, "Voronoi_volume_A3": 19.1, "Bader_charge_e": 0.17}, "top_over_its_two_ends_eV": {"r²SCAN": [1.35, 1.01]}, "top_over_the_lowest_form_eV": {"r²SCAN": 1.35}}], "lowest_route_in_any_direction": {"hops_in_a_repeat": 5, "repeat_A": 2.74, "highest_hop": 2, "migration_barrier_eV": {"r²SCAN": 1.35, "PBEsol": 1.23, "RPBE": 1.21}}}, {"defect": "Cu as an interstitial, or on a site beside an interstitial Mo atom", "searched": {"PET-MAD": {"starts": 68, "forms": 6, "paths": 140}, "r²SCAN": {"forms": 2, "paths": 15, "further_tops_looked_at": 6}}, "forms": [{"form": "A", "Cu": {"neighbours_A": {"Mo": [2.21, 2.22, 2.22, 2.22, 2.8, 2.82, 2.82, 2.83]}, "next_atom_beyond_those_A": 3.63, "Voronoi_volume_A3": 12.6, "from_the_nearest_Mo_site_A": 1.75, "Bader_charge_e": -0.69}, "over_the_lowest_form_eV": {"r²SCAN": 0.0}}], "lowest_form_over_the_lowest_state_of_Cu_here_eV": {"r²SCAN": 5.48, "PBEsol": 5.53, "RPBE": 5.32}, "main_hops": [{"hop": 1, "between_forms": ["A", "A"], "atoms_that_move_A": [["Cu", 4.04]], "Cu_at_the_top": {"neighbours_A": {"Mo": [2.17, 2.19, 2.23, 2.43, 2.43, 2.74]}, "next_atom_beyond_those_A": 3.13, "Voronoi_volume_A3": 12.7, "Bader_charge_e": -0.72}, "top_over_its_two_ends_eV": {"r²SCAN": [0.13, 0.13]}, "top_over_the_lowest_form_eV": {"r²SCAN": 0.13}}], "lowest_route_in_any_direction": {"hops_in_a_repeat": 2, "repeat_A": 6.3, "highest_hop": 1, "migration_barrier_eV": {"r²SCAN": 0.13, "PBEsol": 0.13, "RPBE": 0.13}}}], "at_the_boundary": [{"defect": "Cu on a site", "searched": {"PET-MAD": {"starts": 21, "forms": 5}, "r²SCAN": {"forms": 2}}, "forms": [{"form": "A", "Cu": {"height_A": 1.31, "neighbours_A": {"Mo": [2.55, 2.59, 2.63, 2.69, 2.69, 2.73, 2.93, 2.95, 2.97, 2.99]}, "next_atom_beyond_those_A": 3.27, "Voronoi_volume_A3": 16.0, "from_the_nearest_Mo_site_A": 0.23, "Bader_charge_e": -0.47}, "over_the_lowest_form_eV": {"r²SCAN": 0.0}}], "lowest_form_over_the_lowest_state_of_Cu_here_eV": {"r²SCAN": 0.0, "PBEsol": 0.0, "RPBE": 0.0}}, {"defect": "Cu in place of Mo, with one Mo vacancy", "not_calculated": "The learned potential put this defect's forms, and any routes that it found, over 1 eV above another's."}, {"defect": "Cu as an interstitial, or on a site beside an interstitial Mo atom", "searched": {"PET-MAD": {"starts": 155, "forms": 33, "paths": 84}, "r²SCAN": {"forms": 2, "paths": 2, "further_tops_looked_at": 1}}, "forms": [{"form": "A", "Cu": {"height_A": 0.0, "neighbours_A": {"Mo": [2.36, 2.36, 2.46, 2.46, 2.51, 2.51, 2.55, 2.55, 3.03]}, "next_atom_beyond_those_A": 3.71, "Voronoi_volume_A3": 12.4, "from_the_nearest_Mo_site_A": 2.0, "Bader_charge_e": -0.8}, "over_the_lowest_form_eV": {"r²SCAN": 0.0}}, {"form": "B", "Cu": {"height_A": 0.62, "neighbours_A": {"Mo": [2.34, 2.37, 2.53, 2.55, 2.56, 2.7, 2.73, 2.75, 2.9, 3.05]}, "next_atom_beyond_those_A": 3.81, "Voronoi_volume_A3": 13.8, "from_the_nearest_Mo_site_A": 1.12, "Bader_charge_e": -0.64}, "Mo_atom_farthest_off_a_site": {"height_A": 0.35, "neighbours_A": {"Cu": [2.34], "Mo": [2.37, 2.52, 2.6, 2.77, 2.79, 2.82, 2.95]}, "next_atom_beyond_those_A": 3.14, "Voronoi_volume_A3": 14.9, "from_the_nearest_Mo_site_A": 1.27}, "Cu_to_that_A": 2.34, "host_atoms_well_off_their_sites": 1, "over_the_lowest_form_eV": {"r²SCAN": 0.68}}], "lowest_form_over_the_lowest_state_of_Cu_here_eV": {"r²SCAN": 0.53, "PBEsol": 0.52, "RPBE": 0.61}, "main_hops": [{"hop": 1, "between_forms": ["A", "B"], "atoms_that_move_A": [["Cu", 3.19], ["Mo", 1.32]], "Cu_at_the_top": {"height_A": 0.84, "neighbours_A": {"Mo": [2.39, 2.42, 2.44, 2.46, 2.49, 2.74, 2.96]}, "next_atom_beyond_those_A": 3.06, "Voronoi_volume_A3": 14.8, "Bader_charge_e": -0.56}, "top_over_its_two_ends_eV": {"r²SCAN": [1.52, 0.84]}, "top_over_the_lowest_form_eV": {"r²SCAN": 1.52}}], "lowest_route_along_[001]": {"hops_in_a_repeat": 2, "repeat_A": {"[001]": 1.58, "[1-30]": 4.98}, "highest_hop": 1, "migration_barrier_eV": {"r²SCAN": 1.52, "PBEsol": 1.36, "RPBE": 1.29}}, "lowest_route_along_[1-30]": {"hops_in_a_repeat": 2, "repeat_A": {"[001]": 1.58, "[1-30]": 4.98}, "highest_hop": 1, "migration_barrier_eV": {"r²SCAN": 1.52, "PBEsol": 1.36, "RPBE": 1.29}}}], "result": {"in the perfect crystal": {"carried_in_r²SCAN_by": "Cu in place of Mo, with one Mo vacancy", "activation_energy_eV": {"r²SCAN": 4.23, "PBEsol": 4.05, "RPBE": 3.81}}, "along [001]": {"carried_in_r²SCAN_by": "Cu as an interstitial, or on a site beside an interstitial Mo atom", "activation_energy_eV": {"r²SCAN": 2.05, "PBEsol": 1.88, "RPBE": 1.9}}, "along [1-30]": {"carried_in_r²SCAN_by": "Cu as an interstitial, or on a site beside an interstitial Mo atom", "activation_energy_eV": {"r²SCAN": 2.05, "PBEsol": 1.88, "RPBE": 1.9}}, "segregation_energy_eV_negative_if_bound": {"r²SCAN": -0.54, "PBEsol": -0.49, "RPBE": -0.46}, "easiest_top_over_the_lowest_state_in_the_perfect_crystal_eV": {"r²SCAN": 1.51, "PBEsol": 1.39, "RPBE": 1.43}, "easiest_direction_less_the_perfect_crystal_eV": {"r²SCAN": -2.18, "PBEsol": -2.18, "RPBE": -1.91}, "agreement": "The methods agree on the sign. In r²SCAN, PBEsol and RPBE the activation energy is lower along the boundary. They span 0.27 eV, or 12% of the largest.", "with_the_segregation_energy_counted": {"about": "That difference plus the segregation energy is the change in the activation energy of the flux of Cu, while it's dilute and in equilibrium with the perfect crystal. A strongly bound one soon fills its sites, and then gains less.", "easiest_direction_less_the_perfect_crystal_eV": {"r²SCAN": -2.72, "PBEsol": -2.67, "RPBE": -2.37}, "agreement": "The methods agree on the sign. In r²SCAN, PBEsol and RPBE that flux has a lower activation energy along the boundary. They span 0.35 eV, or 13% of the largest."}, "second_code": "On the same structures and the relaxations' k-points, r²SCAN gives the easiest route a migration barrier of 1.57 eV in our DFT code and 1.58 eV in VASP, 1% apart.", "log10_rates": {"about": "The common logarithm of (kT/h) exp(−E/kT), per second, with that activation energy as E. The prefactor is assumed, and entropies and correlation are left out, so it may be off by a few powers of ten.", "at_100_C": {"easiest direction": {"r²SCAN": -14.8, "PBEsol": -12.5, "RPBE": -12.8, "spread": 2.3}, "perfect crystal": {"r²SCAN": -44.2, "PBEsol": -41.8, "RPBE": -38.6, "spread": 5.6}}, "at_400_C": {"easiest direction": {"r²SCAN": -2.2, "PBEsol": -0.9, "RPBE": -1.1, "spread": 1.3}, "perfect crystal": {"r²SCAN": -18.5, "PBEsol": -17.2, "RPBE": -15.4, "spread": 3.1}}}}, "structures": {"of": "Cu as an interstitial, or on a site beside an interstitial Mo atom, at the boundary, relaxed in r²SCAN", "cell_A": [[7.8769, 4.9818, 0.0], [-7.8769, 4.9818, 0.0], [0.0, 0.0, 26.3914]], "boundary_at_z_A": 13.2, "symbols": "Mo Mo Mo Mo Mo Mo Mo Mo Mo Mo Mo Mo Mo Mo Mo Mo Mo Mo Mo Mo Mo Mo Mo Mo Mo Mo Mo Mo Mo Mo Mo Mo Mo Mo Mo Mo Mo Mo Mo Mo Mo Mo Mo Mo Mo Mo Mo Mo Mo Mo Mo Mo Mo Mo Mo Mo Mo Mo Mo Mo Mo Mo Mo Mo Mo Mo Mo Mo Mo Mo Mo Mo Mo Mo Mo Mo Mo Mo Mo Mo Mo Mo Mo Mo Mo Mo Mo Mo Mo Mo Mo Mo Mo Mo Mo Mo Mo Mo Mo Mo Mo Mo Mo Mo Mo Mo Mo Mo Mo Mo Mo Mo Mo Mo Mo Mo Mo Mo Mo Mo Mo Mo Mo Mo Mo Mo Mo Mo Mo Mo Cu", "lowest_form_A": [[-3.15, 9.43, 0.0], [-3.57, 6.48, 1.19], [-2.73, 6.48, 25.2], [0.0, 9.43, 0.0], [-0.42, 6.48, 1.19], [0.42, 6.48, 25.2], [1.58, 4.44, 0.0], [1.15, 1.5, 1.19], [2.0, 1.5, 25.2], [3.15, 9.43, 0.0], [2.73, 6.48, 1.19], [3.57, 6.48, 25.2], [6.3, 9.43, 0.0], [5.88, 6.48, 1.19], [6.72, 6.48, 25.2], [-1.88, 8.48, 2.1], [-1.9, 5.47, 3.1], [-3.46, 7.48, 4.1], [-1.88, 9.46, 5.08], [-1.87, 6.47, 6.07], [-3.44, 8.47, 7.06], [-3.43, 5.48, 8.07], [-1.84, 7.46, 9.04], [-0.28, 9.47, 10.05], [-3.4, 6.45, 11.06], [-1.91, 8.45, 11.97], [-1.59, 5.53, 13.2], [-1.22, 8.44, 14.41], [-2.89, 6.48, 15.32], [-2.87, 9.47, 16.33], [-1.3, 7.48, 17.35], [-2.87, 5.49, 18.33], [-2.86, 8.48, 19.32], [-1.28, 6.48, 20.33], [-1.27, 9.46, 21.31], [-2.84, 7.48, 22.29], [-4.4, 5.47, 23.3], [-1.27, 8.48, 24.29], [1.27, 8.48, 2.1], [1.25, 5.47, 3.1], [-0.3, 7.48, 4.1], [1.28, 9.46, 5.07], [1.28, 6.47, 6.07], [-0.29, 8.47, 7.07], [-0.28, 5.48, 8.07], [1.3, 7.47, 9.06], [2.87, 9.47, 10.06], [-0.27, 6.46, 11.08], [1.2, 8.46, 11.99], [1.58, 5.4, 13.19], [1.95, 8.45, 14.41], [0.29, 6.49, 15.32], [0.28, 9.47, 16.34], [1.86, 7.47, 17.34], [0.29, 5.49, 18.33], [0.29, 8.47, 19.32], [1.87, 6.47, 20.32], [1.88, 9.46, 21.32], [0.31, 7.48, 22.29], [-1.25, 5.47, 23.29], [1.88, 8.48, 24.3], [2.84, 3.5, 2.1], [2.83, 0.49, 3.09], [1.27, 2.5, 4.1], [2.85, 4.48, 5.08], [2.86, 1.49, 6.06], [1.28, 3.49, 7.07], [1.3, 0.49, 8.04], [2.88, 2.48, 9.0], [4.49, 4.53, 9.99], [1.31, 1.45, 10.93], [3.02, 3.59, 11.78], [3.21, 0.46, 13.18], [3.53, 3.49, 14.4], [1.84, 1.45, 15.46], [1.86, 4.5, 16.35], [3.43, 2.49, 17.34], [1.86, 0.49, 18.36], [1.87, 3.49, 19.32], [3.44, 1.49, 20.32], [3.45, 4.48, 21.31], [1.88, 2.5, 22.29], [0.32, 0.49, 23.3], [3.46, 3.5, 24.29], [4.42, 8.48, 2.1], [4.4, 5.47, 3.1], [2.84, 7.48, 4.1], [4.43, 9.46, 5.08], [4.43, 6.48, 6.06], [2.86, 8.47, 7.08], [2.86, 5.49, 8.06], [4.45, 7.48, 9.04], [6.02, 9.47, 10.06], [2.86, 6.49, 11.07], [4.37, 8.44, 11.98], [4.75, 5.53, 13.19], [5.07, 8.45, 14.43], [3.42, 6.46, 15.31], [3.43, 9.47, 16.34], [5.0, 7.46, 17.35], [3.44, 5.48, 18.32], [3.44, 8.47, 19.32], [5.02, 6.48, 20.32], [5.03, 9.46, 21.31], [3.46, 7.48, 22.29], [1.9, 5.47, 23.29], [5.03, 8.48, 24.29], [7.57, 8.48, 2.1], [7.55, 5.47, 3.1], [6.0, 7.48, 4.1], [7.58, 9.46, 5.08], [7.58, 6.48, 6.07], [6.01, 8.48, 7.08], [6.03, 5.49, 8.06], [7.6, 7.47, 9.05], [9.17, 9.48, 10.04], [6.04, 6.48, 11.07], [7.5, 8.47, 12.0], [7.82, 5.44, 13.21], [8.02, 8.57, 14.61], [6.56, 6.45, 15.33], [6.54, 9.51, 16.4], [8.15, 7.46, 17.39], [6.58, 5.48, 18.33], [6.59, 8.47, 19.33], [8.17, 6.47, 20.33], [8.18, 9.47, 21.31], [6.61, 7.48, 22.3], [5.05, 5.47, 23.29], [8.18, 8.48, 24.29], [1.58, 2.37, 13.2]], "top_of_the_easiest_route_A": [[-3.15, 9.43, 0.0], [-3.57, 6.48, 1.19], [-2.73, 6.48, 25.2], [0.0, 9.43, 0.0], [-0.42, 6.48, 1.19], [0.42, 6.48, 25.2], [1.58, 4.44, 0.0], [1.15, 1.5, 1.19], [2.0, 1.5, 25.2], [3.15, 9.43, 0.0], [2.73, 6.48, 1.19], [3.57, 6.48, 25.2], [6.3, 9.43, 0.0], [5.88, 6.48, 1.19], [6.72, 6.48, 25.2], [-1.87, 8.51, 2.1], [-1.89, 5.52, 3.1], [-3.45, 7.55, 4.09], [-1.86, 9.56, 5.08], [-1.85, 6.58, 6.06], [-3.42, 8.6, 7.06], [-3.41, 5.63, 8.06], [-1.84, 7.64, 9.03], [-0.25, 9.67, 10.02], [-3.39, 6.67, 11.06], [-1.85, 8.73, 11.94], [-1.71, 5.72, 13.09], [-0.85, 8.15, 14.19], [-2.84, 6.23, 15.44], [-2.86, 9.24, 16.3], [-1.27, 7.32, 17.34], [-2.9, 5.34, 18.36], [-2.87, 8.34, 19.31], [-1.3, 6.37, 20.33], [-1.29, 9.38, 21.31], [-2.85, 7.41, 22.29], [-4.41, 5.42, 23.3], [-1.27, 8.45, 24.29], [1.28, 8.51, 2.1], [1.26, 5.52, 3.1], [-0.3, 7.55, 4.09], [1.29, 9.56, 5.08], [1.3, 6.58, 6.06], [-0.27, 8.6, 7.06], [-0.27, 5.64, 8.06], [1.31, 7.64, 9.03], [2.91, 9.66, 10.03], [-0.28, 6.7, 11.03], [1.27, 8.71, 11.94], [1.31, 5.97, 13.0], [2.07, 8.22, 14.3], [0.25, 6.17, 15.4], [0.3, 9.3, 16.29], [1.84, 7.31, 17.32], [0.28, 5.34, 18.37], [0.28, 8.35, 19.3], [1.86, 6.37, 20.32], [1.86, 9.38, 21.3], [0.3, 7.41, 22.29], [-1.25, 5.42, 23.3], [1.88, 8.45, 24.29], [2.85, 3.53, 2.1], [2.84, 0.54, 3.1], [1.28, 2.57, 4.09], [2.86, 4.58, 5.07], [2.87, 1.6, 6.06], [1.3, 3.62, 7.06], [1.32, 0.65, 8.06], [2.9, 2.64, 9.01], [4.49, 4.68, 10.01], [1.37, 1.69, 11.05], [2.95, 3.75, 11.82], [3.08, 0.72, 13.14], [4.24, 3.04, 13.97], [1.75, 1.38, 15.32], [1.79, 4.27, 16.45], [3.41, 2.35, 17.3], [1.83, 0.36, 18.31], [1.85, 3.35, 19.34], [3.42, 1.39, 20.31], [3.44, 4.39, 21.31], [1.88, 2.42, 22.3], [0.32, 0.44, 23.3], [3.46, 3.47, 24.3], [4.43, 8.51, 2.1], [4.41, 5.52, 3.1], [2.85, 7.55, 4.09], [4.44, 9.55, 5.08], [4.45, 6.58, 6.06], [2.88, 8.6, 7.06], [2.88, 5.64, 8.05], [4.47, 7.63, 9.04], [6.05, 9.65, 10.04], [2.9, 6.71, 11.04], [4.42, 8.66, 11.98], [4.67, 5.84, 13.07], [4.89, 8.4, 14.44], [3.35, 6.17, 15.35], [3.36, 9.33, 16.37], [4.94, 7.28, 17.34], [3.42, 5.33, 18.34], [3.42, 8.35, 19.32], [5.0, 6.36, 20.32], [5.01, 9.38, 21.32], [3.45, 7.41, 22.29], [1.9, 5.42, 23.3], [5.03, 8.45, 24.3], [7.58, 8.51, 2.1], [7.56, 5.52, 3.1], [6.01, 7.55, 4.1], [7.59, 9.56, 5.08], [7.6, 6.58, 6.07], [6.03, 8.6, 7.07], [6.04, 5.64, 8.05], [7.62, 7.64, 9.04], [9.21, 9.66, 10.02], [6.09, 6.7, 11.06], [7.71, 8.68, 11.96], [7.89, 5.71, 13.14], [7.52, 8.25, 14.43], [6.43, 6.19, 15.36], [6.49, 9.29, 16.48], [8.1, 7.3, 17.34], [6.56, 5.33, 18.32], [6.57, 8.33, 19.35], [8.16, 6.36, 20.31], [8.17, 9.37, 21.32], [6.6, 7.4, 22.3], [5.04, 5.42, 23.3], [8.19, 8.45, 24.3], [1.94, 3.79, 14.03]]}, "notes_on_the_results": {"doubts": ["For Cu as an interstitial, or on a site beside an interstitial Mo atom, at the boundary: at its highest point in either direction the two sides have sheared by 0.4 Å, which one defect couldn't do to a wide boundary, so that barrier may depend on the cell's width."]}, "run_times": ["search for forms and paths on the learned potential PET-MAD, 30 runs (127 to 131 atoms): 2 to 1,123 s each on 8 vCPUs (AMD EPYC, AMD EPYC 9755, Intel Xeon).", "search for forms and paths on the learned potential PET-MAD, 2 runs (129 to 131 atoms): 878 to 1,155 s each on 16 vCPUs (AMD EPYC, Intel Xeon).", "force constants on the learned potential PET-MAD, from which DFT's optimiser starts, 4 runs (130 to 131 atoms): 35 to 83 s each on 8 vCPUs (AMD EPYC, Intel Xeon).", "r²SCAN relaxations of forms, paths and saddles in our DFT code, 4 runs (130 to 131 atoms): 13 to 79 s each on one H100.", "r²SCAN single point, with a search for lower electronic states, in our DFT code, 3 runs (128 to 130 atoms): 265 to 1,177 s each on 16 vCPUs (AMD EPYC, Intel Xeon 6975P-C).", "PBEsol stresses of the perfect crystal, for its lattice, in our DFT code (1 atoms): 5 s on 16 vCPUs (AMD EPYC).", "PBEsol single point, with a search for lower electronic states, in our DFT code, 9 runs (127 to 131 atoms): 21 to 28 s each on one H100.", "RPBE stresses of the perfect crystal, for its lattice, in our DFT code (1 atoms): 4 s on 16 vCPUs (AMD EPYC).", "RPBE single point, with a search for lower electronic states, in our DFT code, 9 runs (127 to 131 atoms): 14 to 32 s each on one H100.", "r²SCAN single point, with a search for lower electronic states, in our DFT code, 10 runs (127 to 131 atoms): 35 to 57 s each on one H100.", "r²SCAN relaxations of forms, paths and saddles in our DFT code, 29 runs (127 to 129 atoms): 43 to 10,840 s each on 8 vCPUs (AMD EPYC, AMD EPYC 9755, Intel Xeon, Intel Xeon 6975P-C).", "PBEsol single point, with a search for lower electronic states, in our DFT code (128 atoms): 26 s on one H200.", "RPBE single point, with a search for lower electronic states, in our DFT code (128 atoms): 15 s on one H200."]}